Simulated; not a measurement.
{"formula": "Ag2HgNpO6", "space_group": "P-1", "property": "orbital make-up of the electronic states", "method": {"name": "r²SCAN, with Löwdin's projections of the states", "program": "our DFT code", "known_error": "In our tests on 61 crystals, our DFT code and VASP agreed within 0.05 eV on a centre and 1 point on a share nine times in ten, but another choice of orbitals often changes a share by 10 to 60% of itself, and typically moves a centre by 0.1 eV, or by 0.3 for an early metal's d and 0.7 for a metal's p."}, "notes": ["Our DFT code projects the states on free atoms' orbitals, made orthogonal by Löwdin's method, and our own script averages over energy, so counts and shares are approximate.", "A shell's centre is the mean energy of the middle 80% of its filled states, over all its element's atoms, and its marks are the means around their 10% and 90% points. Its count includes its share of the bonds, so a formally empty shell has one too.", "What a shell has below the lowest energy that is counted, as in the 2s bands of N, O and F, is left out, so its count can be short.", "Energies are from the valence-band top, and states are counted down to −12 eV, or −17 for Hg 5d. A shell may have gaps between its marks, so its centre is a mean and needn't be a level. Weight in a distant band can pull a mark far out, and the centre too.", "In reality the 5f states of Np are much changed by spin–orbit coupling and by correlation, which are left out, so their figures are only a rough guide.", "The shares of the highest filled and the lowest empty state are means over any states that are degenerate with them. Those within 0.3 eV can differ, since a flatter band nearby can outweigh that state.", "The rest of the states lies in shells that aren't named, such as most elements' outer s, or in no orbital, as between the atoms. Most metals' empty p shells aren't projected on, so their neighbours' counts and shares take in part of that weight.", "The d shell of Np is wide enough to take in part of the neighbours' states, so its weight in the filled states can be too high.", "These states are calculated without spin–orbit coupling, which would split Hg 5d.", "The remaining notes are on the crystal's structure and ground state.", "r²SCAN can choose the wrong magnetic order, or give one to a crystal that really has none."], "caution": "The crystal's structure or ground state is in some doubt; see the notes after the results.", "values": {"filled_shells": {"Ag 4d": {"electrons_per_atom": 9.6, "centre_eV": -2.71, "lower_mark_eV": -4.6, "upper_mark_eV": -1.1}, "Hg 5d": {"electrons_per_atom": 9.6, "centre_eV": -6.34, "lower_mark_eV": -7.3, "upper_mark_eV": -4.2}, "Np 6d": {"electrons_per_atom": 1.8, "centre_eV": -4.38, "lower_mark_eV": -5.7, "upper_mark_eV": -2.5}, "Np 5f": {"electrons_per_atom": 3.6, "centre_eV": -2.72, "lower_mark_eV": -4.4, "upper_mark_eV": -0.7}, "O 2p": {"electrons_per_atom": 4.6, "centre_eV": -3.31, "lower_mark_eV": -5.6, "upper_mark_eV": -1.1}}, "shares_within_0.3_eV_of_the_valence_band_top_percent": {"O 2p": 42, "Ag 4d": 39, "Np 5f": 11, "Hg 5d": 1, "Np 6d": 1, "the rest": 5}, "shares_within_0.3_eV_of_the_conduction_band_bottom_percent": {"O 2p": 43, "Ag 4d": 39, "Np 5f": 12, "Hg 5d": 1, "Np 6d": 1, "the rest": 4}, "shares_of_the_highest_filled_state_percent": {"O 2p": 35, "Ag 4d": 31, "Np 5f": 25, "Hg 5d": 1, "the rest": 8}, "shares_of_the_lowest_empty_state_percent": {"Ag 4d": 38, "O 2p": 34, "Np 5f": 23, "Np 6d": 1, "the rest": 4}}, "structure": {"cell": {"a": 5.451, "b": 5.774, "c": 6.247, "alpha": 112.01, "beta": 111.75, "gamma": 100.57}, "sites": [["Ag", "2i", 0.2165, 0.8011, 0.5211], ["Hg", "1a", 0, 0, 0], ["Np", "1e", 0.5, 0.5, 0], ["O", "2i", 0.0898, 0.1016, 0.7591], ["O", "2i", 0.298, 0.6649, 0.8208], ["O", "2i", 0.3943, 0.6354, 0.2651]], "relaxed_in": "r²SCAN", "starting_structure": "a calculated one from the Alexandria database"}, "ground_state": {"method": "r²SCAN", "program": "our DFT code", "energy_above_hull_meV_per_atom": 58, "magnetic_order": "antiferromagnetic"}, "notes_on_the_results": {"notes": ["The remaining notes are on the crystal's structure and ground state.", "In r²SCAN, a gap as narrow as this crystal's is often half the real one, or less."]}, "run_times": {"this_property": ["Our DFT code, r²SCAN single point with density of states (20 atoms, 100 k-points, 700-point k-mesh for the density of states, spin-polarised): 1.8 min on 16 vCPUs (Intel Xeon)."]}}